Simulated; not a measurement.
{"formula": "LiYCdCl6", "space_group": "P-31c", "property": "Bader charges", "method": {"name": "r²SCAN+rVV10, with Bader's analysis of the density", "program": "our DFT code", "known_error": "In our tests on over 100 crystals, our DFT code's and VASP's mean charges of an element differed by 0.01 e in the median, and by about 0.3 e at most, in perchlorates, where our DFT code's match a calculation with all the electrons."}, "notes": ["A Bader charge is not an oxidation state: in a salt it's usually smaller, and in an alloy it also counts how the atoms share the space.", "Our own script averages the atoms' charges, and gives any maximum of the density on a bond between two like atoms of a non-metal or metalloid to those atoms.", "The remaining notes are on the crystal's structure and ground state.", "The gap of a halide in r²SCAN+rVV10 is typically 25 to 35% too narrow, by our tests."], "structure": {"cell": {"a": 6.561, "c": 11.666}, "sites": [["Li", "2b", 0, 0, 0], ["Y", "2c", "1/3", "2/3", 0.25], ["Cd", "2d", "2/3", "1/3", 0.25], ["Cl", "12i", -0.001, 0.3343, 0.1233]], "relaxed_in": "r²SCAN+rVV10", "starting_structure": "a calculated one from the Alexandria database"}, "values": {"mean_charges_e": {"Li": 0.93, "Y": 2.19, "Cd": 1.22, "Cl": -0.72}, "mean_basin_volumes_Å3": {"Li": 4.0, "Y": 13.8, "Cd": 15.6, "Cl": 30.7}}, "ground_state": {"method": "r²SCAN+rVV10", "program": "our DFT code", "energy_above_hull_meV_per_atom": 28, "magnetic_order": "none"}, "run_times": {"this_property": ["Our DFT code, r²SCAN+rVV10 single point with Bader charges (18 atoms, 144 k-points): 16 s on 16 vCPUs (Intel Xeon)."]}}